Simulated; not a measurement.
{"formula": "ZrMnB4", "space_group": "Pbam", "property": "Bader charges", "method": {"name": "r²SCAN, with Bader's analysis of the density", "program": "our DFT code", "known_error": "In our tests on over 100 crystals, our DFT code's and VASP's mean charges of an element differed by 0.01 e in the median, and by about 0.3 e at most, in perchlorates, where our DFT code's match a calculation with all the electrons."}, "notes": ["Sites are numbered by element in the order of the structure's list, and are given only where an element's atoms differ by 0.05 e or more.", "A Bader charge is not an oxidation state: in a salt it's usually smaller, and in an alloy it also counts how the atoms share the space.", "Our own script averages the atoms' charges, and gives any maximum of the density on a bond between two like atoms of a non-metal or metalloid to those atoms.", "Electrons between the atoms, as in an electride, count as an atom's unless the density has a maximum there.", "The remaining notes are on the crystal's structure and ground state.", "r²SCAN can give a metal moments that are too large, or that the real one lacks, and can choose the wrong order."], "caution": "The crystal's structure or ground state is in some doubt; see the notes after the results.", "values": {"mean_charges_e": {"Zr": 1.84, "Mn": 0.65, "B": -0.62}, "charges_of_unlike_sites_e": {"B1": -0.61, "B2": -0.67, "B3": -0.59, "B4": -0.62}, "mean_basin_volumes_Å3": {"Zr": 11.6, "Mn": 9.0, "B": 8.3}}, "structure": {"cell": {"a": 5.801, "b": 11.226, "c": 3.294}, "sites": [["Zr", "4g", 0.1286, 0.1495, 0], ["Mn", "4g", 0.1313, 0.4126, 0], ["B", "4h", 0.0239, 0.6934, 0.5], ["B", "4h", 0.1148, 0.5477, 0.5], ["B", "4h", 0.1346, 0.9675, 0.5], ["B", "4h", 0.2107, 0.8134, 0.5]], "relaxed_in": "r²SCAN", "starting_structure": "a calculated one from the Alexandria database"}, "ground_state": {"method": "r²SCAN", "program": "our DFT code", "energy_above_hull_meV_per_atom": 0, "magnetic_order": "antiferromagnetic"}, "notes_on_the_results": {"notes": ["The remaining notes are on the crystal's structure and ground state.", "Against the structure on which the magnetic orders were first compared, the lowest one's relaxation strains the crystal by up to 1.0%."]}, "run_times": {"this_property": ["Our DFT code, r²SCAN single point with Bader charges (48 atoms, 216 k-points, spin-polarised): 91 s on 16 vCPUs (AMD EPYC)."]}}